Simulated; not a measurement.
{"material": "amorphous Hf₅₀Y₃₉Si₁₁ oxynitride with 13% N", "nominal_atomic_percent": {"Hf": 18.55, "N": 8.18, "O": 54.72, "Si": 4.08, "Y": 14.47}, "how_its_cells_were_made": "The learned potential PET-MAD-S 1.6 cooled 6 melts of about 97 atoms (starting temperature 4300 to 4500 K) at 94 to 99 K/ps, with its pressure corrected to DFT's, to 45% of their starting temperature, and then to 300 K in a few ps. VASP, in r²SCAN+rVV10 without spin, then relaxed each glass's atoms and volume at 0 K. Springs kept the hot anions from pairing. So fast a quench leaves more disorder than a real glass has, and the composition may really crystallise or unmix.", "cell": "Number 4 of 6. One cell's values scatter about the glass's.", "atoms_in_the_cell": {"Hf": 18, "N": 8, "O": 53, "Si": 4, "Y": 14}, "structure": {"method": "A learned potential's quench, last relaxed in r²SCAN+rVV10 by our DFT code.", "cubic_cell_side_angstrom": 10.582, "positions_angstrom": {"Hf": [[0.46, 1.85, 4.97], [0.53, 1.7, 8.42], [3.32, 3.64, 4.24], [2.9, 10.1, 6.66], [0.03, 7.01, 6.93], [7.99, 6.54, 1.58], [0.02, 4.94, 9.87], [7.83, 6.82, 8.9], [2.33, 6.91, 1.68], [7.94, 10.45, 3.17], [2.65, 7.42, 4.95], [2.44, 10.17, 10.47], [2.84, 3.61, 0.97], [9.61, 10.02, 6.48], [5.37, 8.75, 3.39], [7.68, 3.64, 10.56], [5.11, 5.04, 9.87], [6.2, 9.05, 0.17]], "N": [[2.45, 4.85, 2.82], [5.78, 7.26, 9.64], [6.66, 4.84, 1.45], [7.15, 10.28, 9.41], [8.75, 5.45, 0.02], [3.08, 7.85, 10.17], [6.4, 10.05, 1.98], [0.76, 6.59, 0.41]], "O": [[10.01, 2.97, 3.64], [8.25, 2.46, 1.48], [3.76, 2.63, 2.54], [3.74, 7.53, 3.08], [9.52, 5.68, 5.77], [9.99, 8.35, 5.45], [4.43, 3.38, 6.84], [4.04, 10.45, 2.98], [9.4, 3.07, 9.46], [7.05, 2.19, 8.02], [1.78, 9.17, 1.52], [4.53, 10.25, 10.49], [1.17, 7.18, 3.43], [8.74, 8.24, 2.88], [8.83, 5.57, 3.17], [0.86, 0.36, 6.64], [7.04, 7.09, 6.96], [4.31, 8.77, 5.35], [6.98, 1.52, 3.86], [9.36, 0.56, 8.38], [8.14, 8.03, 0.03], [7.32, 3.88, 5.71], [9.52, 5.79, 8.23], [1.57, 3.51, 5.32], [6.88, 4.87, 8.72], [6.09, 7.53, 1.84], [2.51, 0.69, 8.42], [9.46, 10.48, 1.73], [9.93, 2.27, 6.57], [1.35, 6.35, 8.52], [4.18, 6.09, 8.14], [6.11, 6.71, 4.36], [0.9, 8.95, 9.41], [2.04, 9.58, 4.49], [4.16, 8.82, 7.95], [0.58, 0.8, 10.29], [3.09, 1.61, 0.34], [1.4, 6.04, 5.82], [0.89, 3.65, 0.69], [5.66, 2.95, 10.4], [1.34, 0.99, 3.04], [2.95, 1.31, 5.0], [3.72, 5.61, 5.25], [9.66, 0.2, 4.55], [4.82, 0.5, 6.92], [5.37, 3.87, 4.18], [0.99, 3.62, 8.31], [1.88, 8.33, 6.68], [9.26, 8.43, 7.94], [7.64, 0.11, 6.69], [3.85, 5.52, 0.82], [6.96, 9.26, 4.61], [3.47, 3.88, 9.46]], "Si": [[4.24, 7.56, 8.96], [2.68, 0.3, 3.72], [7.69, 0.73, 8.25], [1.49, 7.46, 9.73]], "Y": [[0.34, 5.1, 4.03], [6.01, 9.11, 6.74], [4.44, 1.86, 8.78], [6.0, 2.05, 5.79], [9.48, 9.69, 10.12], [5.69, 5.36, 6.19], [7.67, 3.6, 3.36], [8.19, 7.15, 4.74], [8.74, 3.93, 7.27], [10.38, 1.91, 1.53], [5.05, 5.65, 2.77], [2.59, 4.69, 7.3], [0.2, 9.17, 3.14], [5.11, 1.26, 1.5]]}}, "density": {"method": "The volume that VASP's r²SCAN+rVV10 gave after the learned potential's quench.", "known_error": "It was 4% from the measured density (root mean square) in 45 oxide glasses and dense films.", "g_per_cm3": 7.75}, "thermal_conductivity": {"method": "Calculated by the harmonic theory of Allen and Feldman, in r²SCAN+rVV10 without spin, by our plane-wave PAW DFT code. That relaxed the cell's atoms again at its volume, to 0.003 eV/Å, and found its force constants by perturbation theory, at 500 eV and Γ. They were interpolated to 4×4×4 wavevectors, with the long-ranged forces of the Born charges. A mode's diffusivity sums its couplings to the others by the heat flux, and we gave that sum's delta function a Gaussian's standard deviation of 1.2 meV, which is four spacings of the lower half of the modes. The modes have Bose–Einstein statistics, and the structure is frozen at every temperature. Anharmonicity, the long free paths of sound waves, any electrons' heat and a film's interfaces are left out.", "known_error": "It usually reads low, and it failed its check on films. For about 55 bulk oxide glasses at room temperature, it gave a median 0.8 of the measured value, and 0.65 to 1.1 for eight in ten. About a quarter of those were measured as diffusivities, which we multiplied by our own heat capacities. For 19 oxide and nitride films the median was 0.8 too, but that range was 0.5 to 1.6, and it predicted the changes between one laboratory's films no better than assuming none. In–Zn and In–Ga–Zn oxides read 0.45 to 0.75, and no oxide of Hf or Zr could be checked. Other temperatures are nearly unchecked, and the cold values can be much lower still, as Si₃N₄'s was at 100 K.", "cautions": ["Some of these results are doubtful; see the notes after them."], "at_300_k_w_per_m_k": 0.896, "along_x_y_and_z_at_300_k_w_per_m_k": [0.944, 0.878, 0.866], "by_temperature_w_per_m_k": {"100 K": 0.435, "150 K": 0.612, "200 K": 0.742, "250 K": 0.833, "300 K": 0.896, "400 K": 0.973, "500 K": 1.02, "600 K": 1.04}, "notes_on_the_results": {"cautions": ["In this cell, the Bragg reflections are near or over our limit for a glass, so there may be some crystalline order."]}}, "dielectric_response": {"method": "Perturbation theory in r²SCAN+rVV10 by our DFT code, on a shifted 2×2×2 mesh, with the ions' part from the harmonic modes at Γ. One soft mode can dominate that part in a cell.", "known_error": "These weren't themselves checked against measurements. In 356 oxide cells both constants were a median 2% above those of a method in VASP, whose static constant erred by about 25% against measured oxides. That one was 1.6 to 1.8 times too high for five of nine films with much La or Zr, and only 0.4 to 0.6 of the four highest measured constants, those of Nb₂O₅, SrTa₂O₆, LaLuO₃ and a bismuth borate.", "electronic_dielectric_constant": 4.58, "static_dielectric_constant": 21.4, "mean_born_charges_e": {"Hf": 4.85, "N": -2.88, "O": -2.48, "Si": 3.23, "Y": 3.88}}, "run_times": ["r²SCAN+rVV10 relaxation, perturbation theory with a field and Allen–Feldman sums in our DFT code (97 atoms): 646 s on 16 vCPUs (AMD EPYC)."]}